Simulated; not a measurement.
{"formula": "Fe2BP3O12", "space_group": "P6_3/m", "property": "surface energy and band edges", "of": {"face": "(1 0 -1 2)", "termination": "O, with half a plane of O at 0.53 Å, half a plane of O at 0.86 Å, half a plane of O at 1.24 Å, P at 1.36 Å, P at 1.50 Å, Fe at 1.67 Å and 2 O at 1.93 Å beneath it as cut"}, "method": {"name": "r²SCAN+U (U = 2.5 eV on Fe) on a slab, with HSE06 for the band edges that are marked so", "program": "dft", "known_error": "Magnets with a gap are untested, and on ten faces of other crystals ionisation energies were on average 0.8 eV too low in r²SCAN and 0.4 eV off in HSE06, and up to 1.7 and 1.1 too low. No slab in those tests had a U."}, "notes": ["The slab was started in the crystal's magnetic order, and no other was tried at the face.", "The band edges are the crystal's own, and leave out the face's states in the gap.", "The moments are sizes, for each element's outermost atoms, however deep those lie. Each is within a sphere whose radius is about 0.4 of its atom's shortest bond, so a change in that bond at the face changes the value by that alone.", "The cut isn't flat, but goes round some atoms.", "The cut breaks 9.5 Fe–O (1.93 to 2.11 Å) bonds per nm², for the two new faces together.", "With a U, the d or f electrons at a face may have several states, and no other was sought.", "The slab is bare and stoichiometric. A learned potential (PET-OMat) chose its cut and starting positions, from which r²SCAN+U relaxed it, with its middle held. A reconstruction may have been missed.", "The remaining notes are on the crystal's structure and ground state.", "In our tests on oxides, the gap in r²SCAN with a U missed measured ones by 0.5 eV on average, and was about as often too wide as too narrow.", "r²SCAN+U can choose the wrong magnetic order, or give one to a crystal that really has none."], "structure": {"cell": {"a": 8.037, "c": 7.44}, "sites": [["Fe", "4f", "1/3", "2/3", 0.0485], ["B", "2a", 0, 0, 0.25], ["P", "6h", 0.3601, 0.0452, 0.25], ["O", "6h", 0.0577, 0.1903, 0.25], ["O", "6h", 0.1251, 0.5219, 0.25], ["O", "12i", 0.1629, 0.7298, 0.5798]], "relaxed_in": "r²SCAN+U (U = 2.5 eV on Fe)", "starting_structure": "a measured one from the Crystallography Open Database", "slab": {"atoms": 216, "thickness_A": 19.7, "surface_cell": {"a": 8.04, "b": 15.78, "gamma": 90.0}}}, "values": {"surface_energy_J_per_m2": 0.9, "ionisation_energy_eV": 9.81, "electron_affinity_eV": 6.82, "ionisation_energy_hse06_eV": 10.75, "electron_affinity_hse06_eV": 6.64, "gap_at_face_eV": 1.27, "filled_surface_states_above_valence_top_eV": 1.42, "empty_surface_states_below_conduction_bottom_eV": 0.31, "tensile_surface_stress_averaged_over_directions_N_per_m": 0.5, "outer_atoms_move_out_from_slab_middle_A": {"O": 0.12}, "moment_within_spheres_of_topmost_atoms_μB": {"Fe": 3.83}, "their_moment_within_spheres_in_the_crystal_μB": {"Fe": 4.02}}, "ground_state": {"method": "r²SCAN+U", "program": "dft", "energy_above_hull_meV_per_atom": 0, "magnetic_order": "antiferromagnetic"}, "run_times": {"this_property": ["The learned potential PET-OMat, first guess at the structure, which DFT may not use (36 atoms): 16 s on 4 vCPUs (AMD EPYC).", "The learned potential PET-OMat, screening and relaxations of candidate slabs, 6 runs: from 10 s (at most 96 atoms) to 32 min (at most 200 atoms, 10 faces) on 16 vCPUs (AMD EPYC), summing to 51 min.", "r²SCAN+U relaxation in a fixed cell, 7 runs (4 k-points, spin-polarised, cell with vacuum): from 35 s (72 atoms, 8 steps) to 6.9 min (108 atoms, 16 steps) on 16 vCPUs, summing to 24 min.", "r²SCAN+U single point, 13 runs (spin-polarised): from 10 s (36 atoms, 36 k-points) to 4.3 min (216 atoms, 6 k-points, cell with vacuum) on 16 vCPUs (AMD EPYC), summing to 15 min.", "r²SCAN+U single point with band energies, 4 runs (spin-polarised): from 13 s (36 atoms, 3×3×3 k-mesh, bands at 1 k-point) to 9.2 min (216 atoms, 6 k-points, bands at 17 k-points, cell with vacuum) on 16 vCPUs (AMD EPYC), summing to 13 min.", "HSE06 single point with band energies (36 atoms, 3×3×3 k-mesh, bands at 2 k-points, spin-polarised): 1.7 min on 16 vCPUs (AMD EPYC).", "HSE06 single point, 3 runs (spin-polarised, cell with vacuum): from 3.0 min (72 atoms, 4 k-points) to 6.2 min (144 atoms, 2 k-points) on 16 vCPUs (AMD EPYC), summing to 14 min.", "Together these used 32 vCPU-hours.", "These runs were for 4 cuts of its faces together."]}}